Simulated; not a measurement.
{"material": "amorphous SiO₂/largely crystalline HfO₂ with an oxide layer of 75% Pb and 25% Ce", "family": "dipole layers between amorphous silica and largely crystalline hafnia", "design": {"dopant": "Pb", "codopant": "Ce", "share": 25}, "added_cations_1e14_per_cm2": {"Ce": 1.81, "Pb": 5.44}, "method": "Learned potentials made this structure. NEP89 quenched the two films, and PET-MAD relaxed them, and then, with every mass set to 25 u, melted the middle of the stack at 5000 K, held it at 3200 K for 4.5 ps, cooled it to 1400 K in 9 ps and then to 100 K, and relaxed it. r²SCAN at 500 eV (PAW, Γ point, dipole correction) then relaxed it for up to 12 steps, towards 0.12 eV/Å. Atoms tagged 0 stayed where the potentials put them, and those tagged 2 moved as one body. The undoped stacks' and crystalline oxides' values were calculated beforehand in the DFT code, with the same PAW files. A threshold shift is the vacuum step of a blank, which is the same stack with a layer of HfO₂, less this stack's.", "check_against_measurements": "This method missed its check: for six elements, differences between mean shifts were 0.32 V off, where 0.25 was allowed and predicting no change gives 0.44. That supports a large change's direction, and not its size. The other quantities are unchecked. No measured shift was compared for Ce. No measured shift was compared for Pb.", "limits": "There is no silicon channel, gate metal or fixed charge, and the layer was put at the interface by hand. The potentials have no explicit long-range electrostatics. PET-MAD's energies favour large dipoles more than r²SCAN's do, so it probably exaggerates differences between layers. The slab's free faces can set its gap. The melt's height is fixed by an assumed volume for each oxide, which the added thickness mostly repeats.", "note": "This is one small glass. Its step scatters from glass to glass by 0.6 to 1.2 V, depending on the layer, so only the mean of many is a prediction. A state's shares are as the DFT code divides it among the atoms, and another division would give other shares.", "zero_of_the_shifts": "The blank only adds HfO₂ to HfO₂, which should shift nothing, yet its vacuum step lies 0.26 ± 0.05 V from that of the stack with no layer, for an unknown cause. So the zero of these shifts is unsure by about that much, and those from the blank were mostly more negative than the measured ones.", "threshold_shift_of_all_cells_V": {"mean": -0.707, "standard_error": 0.065, "cells": 122, "mean_from_the_stack_with_no_layer": -0.448}, "r2SCAN": {"vacuum_step_hafnia_less_silica_eV": -1.257, "slab_gap_eV": 1.325, "highest_filled_state_shares": {"O": 0.78, "Si": 0.0, "Hf": 0.03, "Pb": 0.16, "Ce": 0.02}, "lowest_empty_state_shares": {"O": 0.05, "Si": 0.0, "Hf": 0.0, "Pb": 0.0, "Ce": 0.95}, "threshold_shift_V": -0.667, "largest_force_left_eV_per_angstrom": 0.091, "dopants": {"Ce": {"effective_coordination_number": 5.94, "oxygen_bond_angstrom": 2.318, "share_of_its_oxygens_on_Si": 0.0, "share_of_its_oxygens_on_Hf": 0.92}, "Pb": {"effective_coordination_number": 3.57, "oxygen_bond_angstrom": 2.382, "share_of_its_oxygens_on_Si": 0.28, "share_of_its_oxygens_on_Hf": 0.67}}, "Si_O_Si_bridges": 47, "oxygens_on_one_Si": 3, "O_O_bonds": 0}, "structure_from_the_learned_potentials": {"cell_angstrom": [10.5, 10.5, 29.0], "elements": "O O O O O Si O Si O O O O Si O Si O Si O Si O O O O Si O Si Si Si O Si O O O Si O Si Si O Si Si O O Si O O Si O Si O O O O O O O Si Si O O O O Si O O O O O O Si O O Si O O O O Hf O Hf Hf Hf Hf O O O O O O O Hf O O O O O O Hf O Hf Hf O O O O O O Hf O O O O Hf O Hf O O O Hf O Hf O O O O Hf O O O O O Hf Hf Hf O O Hf Hf O O Hf O Hf Hf Hf Pb Pb O Pb Pb O Ce Pb O O O Pb O Ce O O O O", "tags": "111010001010100110011111111010010001111111010010001100111010000001000010112111222221212221211121221211112122112121212222221122122212111112112112111111111111111111", "positions_angstrom": [[3.966, 1.032, 12.661], [2.445, 7.811, 9.756], [6.081, 5.59, 11.202], [7.817, 4.798, 7.789], [8.739, 5.583, 12.809], [1.522, 1.25, 6.038], [5.402, 3.393, 7.532], [4.64, 0.647, 6.17], [4.841, 7.535, 10.123], [2.52, 8.545, 5.218], [4.117, 4.619, 9.589], [1.077, 5.396, 6.519], [4.562, 0.446, 9.279], [9.558, 6.74, 7.75], [8.636, 4.002, 6.633], [9.561, 0.942, 9.137], [3.376, 7.722, 11.157], [3.071, 0.876, 5.924], [10.462, 2.067, 8.392], [4.3, 9.82, 14.677], [1.977, 8.072, 12.156], [7.423, 6.83, 9.263], [0.668, 3.0, 9.517], [9.743, 5.542, 11.518], [10.108, 1.771, 11.535], [0.427, 8.375, 11.905], [4.576, 10.076, 13.109], [1.106, 8.886, 5.936], [10.278, 7.032, 11.24], [4.436, 5.568, 5.537], [0.708, 10.421, 5.476], [0.325, 4.349, 11.828], [4.964, 9.688, 5.536], [10.241, 6.297, 6.331], [1.336, 2.779, 5.433], [6.746, 9.815, 11.333], [4.543, 5.018, 11.11], [8.158, 0.081, 11.195], [3.716, 2.215, 11.597], [9.632, 0.427, 10.681], [3.529, 6.127, 11.746], [9.193, 5.088, 10.037], [2.011, 4.146, 6.065], [0.138, 9.685, 10.918], [1.316, 8.785, 7.562], [4.153, 4.334, 8.017], [4.477, 3.619, 11.965], [5.995, 3.208, 6.008], [0.04, 7.7, 5.553], [4.352, 5.691, 7.158], [6.912, 3.654, 15.906], [10.165, 8.676, 13.306], [7.597, 3.036, 5.902], [9.241, 5.176, 5.664], [3.15, 10.162, 9.183], [0.693, 2.948, 11.119], [6.334, 7.048, 10.438], [9.753, 3.099, 7.374], [4.214, 1.799, 10.11], [5.626, 4.54, 5.143], [3.855, 8.33, 7.457], [4.02, 8.399, 5.828], [4.667, 7.1, 5.091], [5.421, 1.825, 5.404], [1.115, 1.322, 7.583], [5.79, 10.248, 10.097], [2.792, 3.655, 7.418], [5.012, 0.698, 7.754], [2.661, 8.774, 8.48], [3.067, 4.83, 5.023], [9.568, 0.462, 16.027], [8.626, 5.834, 8.719], [0.681, 2.33, 17.604], [5.683, 0.473, 20.234], [2.205, 2.019, 23.975], [1.163, 5.138, 15.473], [5.298, 4.6, 16.662], [9.566, 7.827, 16.258], [7.455, 8.416, 23.548], [2.204, 5.83, 22.453], [0.455, 8.418, 23.551], [0.455, 3.166, 23.551], [7.455, 6.943, 22.16], [0.357, 10.15, 18.431], [0.454, 9.668, 21.966], [3.749, 0.106, 17.832], [0.456, 1.695, 22.161], [5.706, 7.271, 23.975], [0.455, 4.418, 21.968], [2.219, 3.577, 16.398], [9.203, 9.71, 23.922], [2.296, 5.695, 20.342], [2.227, 0.619, 20.318], [9.467, 3.018, 19.573], [9.204, 2.019, 23.974], [2.237, 8.6, 19.806], [3.956, 8.416, 23.552], [7.454, 1.694, 22.16], [0.306, 6.328, 16.854], [5.704, 5.83, 22.453], [5.705, 5.508, 20.403], [3.795, 4.471, 15.37], [0.516, 6.974, 18.899], [1.794, 4.974, 18.002], [2.204, 7.27, 23.977], [6.664, 3.077, 19.294], [5.704, 0.581, 22.45], [9.205, 7.269, 23.976], [4.556, 8.194, 18.876], [1.739, 3.176, 19.941], [3.953, 4.416, 21.969], [0.366, 4.742, 19.582], [7.454, 9.667, 21.965], [8.846, 9.52, 17.288], [3.953, 9.666, 21.967], [6.201, 10.268, 12.806], [2.202, 9.711, 23.925], [2.204, 0.581, 22.451], [0.455, 6.944, 22.162], [9.205, 0.582, 22.449], [5.704, 2.02, 23.975], [5.704, 4.462, 23.927], [4.334, 5.709, 18.223], [9.189, 5.677, 20.371], [7.454, 3.166, 23.551], [3.955, 1.694, 22.162], [9.704, 4.826, 17.692], [3.954, 6.943, 22.164], [7.452, 4.417, 21.968], [2.202, 4.461, 23.928], [7.481, 1.337, 19.806], [9.205, 5.83, 22.452], [5.945, 7.398, 17.657], [6.995, 5.767, 18.011], [9.438, 2.963, 14.823], [3.829, 9.946, 19.738], [2.727, 6.951, 18.709], [9.204, 4.46, 23.924], [9.347, 0.547, 20.376], [0.115, 8.793, 19.894], [5.705, 9.712, 23.924], [0.533, 1.585, 19.501], [7.435, 4.854, 19.765], [3.955, 3.166, 23.552], [3.089, 6.589, 14.706], [7.645, 3.611, 13.658], [3.999, 3.2, 17.588], [5.43, 0.454, 16.316], [1.938, 10.233, 16.52], [8.835, 8.613, 19.071], [3.799, 4.007, 19.688], [0.223, 1.142, 14.165], [7.909, 0.868, 17.971], [2.125, 2.491, 11.664], [2.143, 7.435, 16.82], [8.389, 7.666, 14.014], [6.874, 9.018, 16.9], [9.043, 2.745, 16.902], [7.035, 8.204, 11.401], [5.332, 6.585, 15.985], [2.026, 1.908, 15.373], [4.196, 8.877, 12.097]]}, "structure_after_r2SCAN": {"cell_angstrom": [10.5, 10.5, 29.0], "elements": "O O O O O Si O Si O O O O Si O Si O Si O Si O O O O Si O Si Si Si O Si O O O Si O Si Si O Si Si O O Si O O Si O Si O O O O O O O Si Si O O O O Si O O O O O O Si O O Si O O O O Hf O Hf Hf Hf Hf O O O O O O O Hf O O O O O O Hf O Hf Hf O O O O O O Hf O O O O Hf O Hf O O O Hf O Hf O O O O Hf O O O O O Hf Hf Hf O O Hf Hf O O Hf O Hf Hf Hf Pb Pb O Pb Pb O Ce Pb O O O Pb O Ce O O O O", "tags": "111010001010100110011111111010010001111111010010001100111010000001000010112111222221212221211121221211112122112121212222221122122212111112112112111111111111111111", "positions_angstrom": [[4.0, 1.013, 12.62], [2.446, 7.782, 9.727], [6.085, 5.593, 11.196], [7.817, 4.798, 7.789], [8.8, 5.548, 12.739], [1.522, 1.25, 6.038], [5.402, 3.393, 7.532], [4.64, 0.647, 6.17], [4.842, 7.524, 10.096], [2.52, 8.545, 5.218], [4.116, 4.613, 9.584], [1.077, 5.396, 6.519], [4.572, 0.441, 9.275], [9.558, 6.74, 7.75], [8.636, 4.002, 6.633], [9.535, 0.957, 9.116], [3.377, 7.711, 11.118], [3.071, 0.876, 5.924], [10.462, 2.067, 8.392], [4.335, 9.771, 14.618], [1.977, 8.076, 12.116], [7.43, 6.827, 9.261], [0.699, 2.991, 9.496], [9.798, 5.536, 11.455], [10.12, 1.781, 11.497], [0.427, 8.371, 11.828], [4.596, 10.054, 13.056], [1.106, 8.886, 5.936], [10.309, 7.025, 11.139], [4.436, 5.568, 5.537], [0.708, 10.421, 5.476], [0.398, 4.365, 11.764], [4.964, 9.688, 5.536], [10.241, 6.297, 6.331], [1.336, 2.779, 5.433], [6.77, 9.813, 11.309], [4.557, 5.005, 11.093], [8.183, 0.078, 11.193], [3.737, 2.208, 11.579], [9.644, 0.43, 10.648], [3.53, 6.116, 11.709], [9.203, 5.056, 10.007], [2.011, 4.146, 6.065], [0.166, 9.694, 10.845], [1.316, 8.785, 7.562], [4.153, 4.334, 8.017], [4.489, 3.613, 11.95], [5.995, 3.208, 6.008], [0.04, 7.7, 5.553], [4.352, 5.691, 7.158], [7.111, 3.401, 15.603], [10.112, 8.668, 13.188], [7.597, 3.036, 5.902], [9.241, 5.176, 5.664], [3.162, 10.147, 9.202], [0.729, 2.945, 11.091], [6.332, 7.046, 10.421], [9.753, 3.099, 7.374], [4.232, 1.802, 10.091], [5.626, 4.54, 5.143], [3.855, 8.33, 7.457], [4.02, 8.399, 5.828], [4.667, 7.1, 5.091], [5.421, 1.825, 5.404], [1.115, 1.322, 7.583], [5.815, 10.25, 10.077], [2.792, 3.655, 7.418], [5.012, 0.698, 7.754], [2.661, 8.774, 8.48], [3.067, 4.83, 5.023], [9.694, 0.33, 15.766], [8.626, 5.834, 8.719], [0.86, 2.163, 17.316], [5.872, 0.278, 19.919], [2.403, 1.808, 23.644], [1.375, 4.973, 15.148], [5.52, 4.399, 16.347], [9.744, 7.651, 15.984], [7.652, 8.206, 23.218], [2.401, 5.619, 22.122], [0.652, 8.207, 23.22], [0.652, 2.955, 23.22], [7.653, 6.733, 21.83], [0.529, 9.934, 18.131], [0.652, 9.457, 21.635], [3.963, -0.029, 17.556], [0.653, 1.484, 21.83], [5.903, 7.061, 23.644], [0.653, 4.207, 21.637], [2.43, 3.414, 16.067], [9.4, 9.5, 23.591], [2.518, 5.485, 20.008], [2.418, 0.412, 19.987], [9.62, 2.82, 19.244], [9.401, 1.808, 23.643], [2.441, 8.387, 19.502], [4.153, 8.206, 23.221], [7.651, 1.483, 21.829], [0.504, 6.151, 16.533], [5.901, 5.619, 22.122], [5.909, 5.301, 20.067], [4.015, 4.291, 15.054], [0.726, 6.757, 18.576], [2.005, 4.787, 17.669], [2.402, 7.059, 23.646], [6.821, 2.876, 18.977], [5.901, 0.37, 22.119], [9.402, 7.059, 23.645], [4.742, 8.019, 18.514], [1.94, 2.974, 19.61], [4.15, 4.205, 21.638], [0.554, 4.533, 19.231], [7.652, 9.456, 21.634], [9.065, 9.343, 17.04], [4.15, 9.456, 21.636], [6.22, 10.25, 12.782], [2.4, 9.501, 23.594], [2.401, 0.37, 22.12], [0.652, 6.734, 21.831], [9.402, 0.371, 22.118], [5.902, 1.81, 23.644], [5.901, 4.251, 23.596], [4.55, 5.518, 17.901], [9.394, 5.476, 20.039], [7.652, 2.955, 23.22], [4.152, 1.483, 21.831], [9.919, 4.632, 17.349], [4.152, 6.732, 21.834], [7.65, 4.206, 21.637], [2.399, 4.25, 23.597], [7.668, 1.16, 19.513], [9.402, 5.62, 22.121], [6.173, 7.178, 17.368], [7.199, 5.508, 17.676], [9.65, 2.778, 14.514], [4.028, 9.736, 19.434], [2.941, 6.763, 18.382], [9.401, 4.249, 23.593], [9.534, 0.367, 20.056], [0.328, 8.562, 19.589], [5.902, 9.501, 23.593], [0.727, 1.371, 19.182], [7.646, 4.63, 19.444], [4.152, 2.955, 23.221], [3.292, 6.41, 14.429], [7.848, 3.434, 13.387], [4.217, 3.017, 17.276], [5.715, 0.354, 16.164], [2.275, 10.014, 16.142], [9.033, 8.384, 18.79], [3.992, 3.812, 19.373], [0.4, 0.886, 13.926], [8.067, 0.659, 17.687], [2.144, 2.458, 11.65], [2.328, 7.274, 16.519], [8.366, 7.59, 13.921], [7.09, 8.813, 16.622], [9.24, 2.532, 16.579], [7.038, 8.202, 11.375], [5.595, 6.391, 15.682], [2.209, 1.74, 15.083], [4.201, 8.866, 12.047]]}, "run_times": ["melt and quench of 2 cells with the learned potential PET-MAD, 64 runs (162 atoms): 2,190 to 7,304 s each on 4 vCPUs (AMD EPYC, Intel Xeon).", "r²SCAN relaxation, 128 runs (162 atoms): 320 to 14,587 s each on 16 vCPUs (AMD EPYC, Intel Xeon).", "HSE06 single point, 3 runs (162 atoms): 591 to 923 s each on 16 vCPUs (AMD EPYC)."]}